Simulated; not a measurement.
{"formula": "AlAs", "space_group": "F-43m", "property": "the electronic and static permittivities, Born charges and optical vibrations at Γ", "method": {"name": "the dielectric response, starting from the crystal as relaxed in HSE06+D3", "program": "our DFT code", "run_in": "HSE06+D3", "as_run": ["Our DFT code calculated the response to a field and the vibrations at Γ by perturbation theory in HSE06+D3, for the relaxed crystal."], "by_quantity": ["birefringence: HSE06+D3, of the electrons alone, at long wavelengths; in size", "refractive index: HSE06+D3, of the electrons alone, at long wavelengths"], "in_general": "Perturbation theory gives the electronic permittivity and, except in most magnets, the Born charges. Where it can't take the ground state's functional, another stands in. Harmonic vibrations give the ions' part. Against measurements, r²SCAN's electronic permittivity was typically 5% off (HSE06's 2%), at worst 31% high or 66% low, and the top frequency 3%. Across 120 crystals, r²SCAN's static permittivity was typically 4% off below 20, and 21% above. Our DFT code gives the electrons' response and force constants. A repeat uses VASP. Our own scripts take slopes where runs give only forces or Berry phases, impose symmetry and sum rules, find the modes, and apply Gonze and Lee's formulas."}, "notes": ["Our DFT code calculated the response to a field and the vibrations at Γ by perturbation theory in HSE06+D3, for the relaxed crystal."], "values": {"electronic_permittivity": 8.05, "static_permittivity": 9.9, "refractive_index": 2.837, "birefringence": 0, "lowest_optical_vibration_at_Γ_in_cm⁻¹": 376, "highest_vibration_at_Γ_without_the_longitudinal_shift_in_cm⁻¹": 376, "highest_vibration_at_Γ_with_the_longitudinal_shift_in_cm⁻¹": 417}, "structure": {"cell": {"a": 5.616}, "sites": [["Al", "4a", 0, 0, 0], ["As", "4c", 0.25, 0.25, 0.25]], "relaxed_in": "HSE06+D3", "starting_structure": "a measured one from the Crystallography Open Database"}, "notes_on_the_results": {"notes": ["Electronic permittivity ε∞, with the ions held: 8.05. Well below the gap and above the vibrations, the mean gives a refractive index of 2.837.", "Born charges in e, as means over directions: Al +2.14, As −2.14.", "Static permittivity, with the ions free and the cell held: 9.86. The ions' part comes from the vibration at 376 cm⁻¹, whose kinetic energy is 74% Al and 26% As.", "Optical vibrations at Γ, without the longitudinal shift, in cm⁻¹: 376* (×3). Those marked * are infrared-active. With the field that a long polar wave brings, the highest frequency in any direction is 417 cm⁻¹."]}, "run_times": {"this_calculation": ["Our DFT code, HSE06+D3 DFPT Γ-point phonons with their ground state (2 atoms, 7×7×7 k-mesh): 27 s on 16 vCPUs (Intel Xeon).", "Our DFT code, HSE06 single point (2 atoms, 5×5×5 k-mesh): 3 s on 16 vCPUs (Intel Xeon).", "Our DFT code, HSE06 DFPT permittivity and Born charges with their ground state (2 atoms, 5×5×5 k-mesh, 6×6×6 k-mesh for the field's response in a reduced basis, 3×3×3 k-mesh for the exact exchange in that response): 20 s on 16 vCPUs (Intel Xeon).", "Together these used 13 vCPU-minutes."]}}